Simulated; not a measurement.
{"formula": "Se2S", "space_group": "P1", "property": "spin–orbit splittings at the band edges", "method": {"name": "r²SCAN with spin–orbit coupling", "program": "dft", "known_error": "In our tests on 11 semiconductors with no atom heavier than tellurium, r²SCAN's split-off energies were typically 5% under the measured ones (in Carrier and Wei, arXiv:cond-mat/0403409), while its gaps are usually too narrow, and its spin splittings have had only one test against measurement (Sakano et al., arXiv:1205.3005)."}, "notes": ["The bands, and so the gap, were made self-consistent with spin–orbit coupling, with no atom moved.", "Coordinates of k are in the reciprocal axes of the conventional cell.", "The remaining notes are on the crystal's structure and ground state.", "The gap in r²SCAN+rVV10 is typically 20 to 30% too narrow, by our tests."], "caution": "The crystal's structure or ground state is in some doubt; see the notes after the results.", "values": {"r²SCAN_gap_without_the_coupling_eV": 1.75, "r²SCAN_gap_with_the_coupling_eV": 1.67, "valence_top_at": "near k = (−0.42, 0.45, 0.23)", "conduction_bottom_at": "near k = (0.46, 0.02, 0.21)", "valence_spin_splitting_meV": 73, "conduction_spin_splitting_meV": 50, "conduction_spin_splitting_coefficient_α_eV_Å": 0.27}, "structure": {"cell": {"a": 4.681, "b": 4.646, "c": 8.367, "alpha": 86.82, "beta": 70.66, "gamma": 85.27}, "sites": [["Se", "1a", 0, 0, 0], ["Se", "1a", -0.0009, 0.3594, 0.3966], ["Se", "1a", 0.3167, 1.0237, 0.4926], ["Se", "1a", 0.7984, 0.6817, 0.8636], ["S", "1a", 0.6353, 0.3498, 0.0663], ["S", "1a", 0.5599, 0.3081, 0.5997]], "relaxed_in": "r²SCAN+rVV10", "starting_structure": "a calculated one from the Alexandria database"}, "ground_state": {"method": "r²SCAN+rVV10", "program": "dft", "energy_above_hull_meV_per_atom": 56, "magnetic_order": "none"}, "notes_on_the_results": {"notes": ["Without the coupling, neither edge is a threefold level that lies clear of the other bands, so no split-off energy is given.", "Spins at the valence edge: the band's two branches lie 73 meV apart, with their spins roughly along [2 −2 −1]. The edge is a valley away from the k-points at which time reversal makes them meet, so it has no linear coefficient. Of such points the band comes nearest to the edge at the zone-boundary point k = (0.5, 0.5, 0), 43 meV lower, near which its branches part by 2αk, with α of 0.28 eV Å roughly along [1 0 0], 0.20 roughly along [0 1 0], and 0.08 at right angles to both.", "Spins at the conduction edge: the band's two branches lie 50 meV apart. The edge lies 0.196 Å⁻¹ from the zone-boundary point k = (0.5, 0, 0), where time reversal makes them meet, and 26 meV lower than the band there. Near that point they part by 2αk, with a linear coefficient α of 0.27 eV Å roughly along [3 −1 0], 0.07 roughly along [0 3 1], and next to nothing at right angles to both. The edge's offset is partly in a direction with less splitting, and parts the levels only as 0.113 Å⁻¹ would at the largest α. The spins keep mostly to one axis, roughly along [2 −3 −3]. Their component along it makes up 95% of their squared length, with each direction of k weighted by its splitting squared. Rashba's pattern makes up 27% of the spins' squared length, with the same weights.", "The remaining notes are on the crystal's structure and ground state.", "The crystal's relaxation moved far from the starting structure.", "Another structure of this formula, one built by analogy with a form of TeSe₂, in space group C2, lies 20 meV per atom below the crystal."]}, "run_times": {"this_property": ["r²SCAN single point, 2 runs (6 atoms): 12 s (60 k-points) and 32 s (224 k-points) on 4 vCPUs (AMD EPYC).", "r²SCAN single point with band energies (6 atoms, 60 k-points, bands at 213 k-points): 16 s on 16 vCPUs (AMD EPYC).", "r²SCAN single point with band energies, 3 runs (6 atoms, 60 k-points): from 12 s (bands at 30 k-points) to 21 s (bands at 75 k-points) on 4 vCPUs (AMD EPYC), summing to 49 s.", "r²SCAN+SOC single point with band energies (6 atoms, 60 k-points, with a search for the band edges over many further k-points): 26 s on 16 vCPUs (AMD EPYC).", "Together these used 17 vCPU-minutes."]}}